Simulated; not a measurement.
{"formula": "MoZn3", "space_group": "Pm-3m", "property": "Bader charges", "method": {"name": "r²SCAN, with Bader's analysis of the density", "program": "our DFT code", "known_error": "In our tests on over 100 crystals, our DFT code's and VASP's mean charges of an element differed by 0.01 e in the median, and by about 0.3 e at most, in perchlorates, where our DFT code's match a calculation with all the electrons."}, "notes": ["A Bader charge is not an oxidation state: in a salt it's usually smaller, and in an alloy it also counts how the atoms share the space.", "Our own script averages the atoms' charges, and gives any maximum of the density on a bond between two like atoms of a non-metal or metalloid to those atoms.", "Electrons between the atoms, as in an electride, count as an atom's unless the density has a maximum there."], "values": {"mean_charges_e": {"Mo": 0.26, "Zn": -0.09}, "mean_basin_volumes_Å3": {"Mo": 16.3, "Zn": 13.2}}, "structure": {"cell": {"a": 3.825}, "sites": [["Mo", "1a", 0, 0, 0], ["Zn", "3c", 0, 0.5, 0.5]], "relaxed_in": "r²SCAN", "starting_structure": "a calculated one from the Open Quantum Materials Database"}, "ground_state": {"method": "r²SCAN", "program": "our DFT code", "energy_above_hull_meV_per_atom": 0, "magnetic_order": "none"}, "run_times": {"this_property": ["Our DFT code, r²SCAN single point with Bader charges (4 atoms, 3,456 k-points): 13 s on 4 vCPUs (AMD EPYC)."]}}